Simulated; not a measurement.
{"formula": "PdS", "space_group": "P4_2/m", "property": "surface energy and band edges", "of": {"face": "(1 0 1)", "termination": "Pd, with 2 S at 0.22 Å beneath it as cut"}, "method": {"name": "r²SCAN on a slab, with HSE06 for the band edges that are marked so", "program": "dft", "known_error": "In our tests on ten faces, ionisation energies were on average 0.4 eV off in HSE06 and 0.8 in r²SCAN, and up to 1.1 and 1.7 too low (MgO), and seven faces' affinities 0.3 and 0.4 eV off on average, and up to 0.9 and 1.2; the surface energy is untested."}, "notes": ["The cut breaks 10.0 Pd–S (2.35 to 2.36 Å) bonds per nm², for the two new faces together.", "The slab is bare and stoichiometric. A learned potential (PET-OMat) chose its cut and starting positions, from which r²SCAN relaxed it, with its middle held. A reconstruction may have been missed."], "caution": "The crystal's structure or ground state is in some doubt; see the notes after the results.", "values": {"surface_energy_J_per_m2": 0.94, "ionisation_energy_eV": 5.72, "electron_affinity_eV": 5.55, "ionisation_energy_hse06_eV": 6.13, "electron_affinity_hse06_eV": 5.28, "gap_at_face_eV": 0.17, "tensile_surface_stress_averaged_over_directions_N_per_m": 0.1, "outer_atoms_move_out_from_slab_middle_A": {"Pd": -0.29}}, "structure": {"cell": {"a": 6.474, "c": 6.636}, "sites": [["Pd", "2c", 0, 0.5, 0], ["Pd", "2e", 0, 0, 0.25], ["Pd", "4j", 0.468, 0.2574, 0], ["S", "8k", 0.193, 0.308, 0.2287]], "relaxed_in": "r²SCAN", "starting_structure": "a measured one from the Crystallography Open Database", "slab": {"atoms": 80, "thickness_A": 23.2, "surface_cell": {"a": 6.47, "b": 9.27, "gamma": 90.0}}}, "ground_state": {"method": "r²SCAN", "program": "dft", "energy_above_hull_meV_per_atom": 0, "magnetic_order": "none"}, "notes_on_the_results": {"notes": ["The remaining notes are on the crystal's structure and ground state.", "In r²SCAN, a gap as narrow as this crystal's is often half the real one, or less."]}, "run_times": {"this_property": ["The learned potential PET-OMat, first guess at the structure, which DFT may not use (16 atoms): 13 s on 4 vCPUs (AMD EPYC).", "The learned potential PET-OMat, screening and relaxations of candidate slabs, 4 runs: from 76 s (at most 128 atoms, 1 face) to 8.9 min (at most 128 atoms, 13 faces) on 16 vCPUs, summing to 15 min.", "r²SCAN relaxation in a fixed cell, 7 runs (cell with vacuum): from 2.0 min (32 atoms, 16 k-points, 4 steps) to 14 min (96 atoms, 6 k-points, 6 steps) on 16 vCPUs, summing to 41 min.", "r²SCAN single point, 15 runs: from 23 s (48 atoms, 6 k-points, cell with vacuum) to 8.0 min (80 atoms, 20 k-points, cell with vacuum) on 16 vCPUs, summing to 37 min.", "r²SCAN single point, 2 runs (16 atoms): 23 s (150 k-points) and 30 s (160 k-points) on 4 vCPUs (AMD EPYC).", "r²SCAN single point with band energies, 2 runs (cell with vacuum): 7.3 min (80 atoms, 20 k-points, bands at 17 k-points) and 10 min (96 atoms, 12 k-points, bands at 14 k-points) on 16 vCPUs (AMD EPYC).", "r²SCAN single point with band energies, 2 runs (16 atoms, bands at 1 k-point): 10 s (54 k-points) and 15 s (5×5×5 k-mesh) on 4 vCPUs (AMD EPYC).", "HSE06 single point with band energies (16 atoms, 54 k-points, bands at 4 k-points): 1.7 min on 16 vCPUs (Intel Xeon).", "HSE06 single point, 3 runs: from 50 s (16 atoms, 54 k-points) to 2.0 h (48 atoms, 6 k-points, cell with vacuum) on 16 vCPUs (AMD EPYC), summing to 2.3 h.", "HSE06 single point (64 atoms, 4 k-points, cell with vacuum): 2.1 h on 32 vCPUs (AMD EPYC).", "Together these used 134 vCPU-hours.", "These runs were for 4 cuts of its faces together."]}}